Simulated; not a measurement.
{"formula": "UO2Cl2", "space_group": "Pnma", "property": "phonon spectrum", "method": {"name": "harmonic phonons by finite displacements in r²SCAN", "program": "The DFT code for the forces and phonopy 4.13 for the interpolation, with our own scripts for the force constants and sums", "known_error": "In our tests of r²SCAN on insulators without moments, the highest optical frequency at Γ, without any longitudinal shift, was typically 1.3% from the measured one (91 crystals) and the entropy at 298 K 1.2% (62), with nine in ten within about 6 and 4%, but one soft polar mode was 30% too low."}, "notes": ["The force constants are from frozen waves at 8 distinct wavevectors, on a superlattice that is at least 11 Å across.", "The LO–TO splitting is from Born charges and ε∞ found by perturbation theory with r²SCAN.", "The optical frequencies at Γ are without the shift of the longitudinal modes.", "The sums over the modes are given whether or not the crystal survives to each temperature, and leave out anharmonicity and thermal expansion.", "An instability between the calculated wavevectors could be missed, as could a weak one to a uniform strain.", "The Debye temperature is that of a Debye spectrum with the same mean frequency, and can lie far from the usual one, which rests on the sound waves.", "The dispersion's lines are in the reciprocal axes of the conventional cell, and run from Γ up to the wave that doubles the primitive cell. A point with * is interpolated, which is least sure for the lowest branches, and can make a real mode imaginary. At ζ = 0 the longitudinal modes have their shift for that direction.", "Wavevectors q are in the reciprocal axes of the conventional cell.", "The vibrations are calculated without spin–orbit coupling, which can shift them with such heavy atoms.", "The remaining notes are on the crystal's structure and ground state.", "Where empty 5f levels set the gap, that in r²SCAN can be far narrower than a hybrid functional's, and we haven't tested it against measurement.", "With spin–orbit coupling a gap in r²SCAN is usually too narrow, so it needn't be nearer the real one than the gap without."], "structure": {"cell": {"a": 5.792, "b": 8.471, "c": 8.79}, "sites": [["U", "4c", 0.0665, 0.25, 0.0699], ["O", "4c", 0.2999, 0.25, 0.9449], ["O", "4c", 0.3334, 0.25, 0.2908], ["Cl", "8d", 0.1824, 0.558, 0.1256]], "relaxed_in": "r²SCAN", "starting_structure": "a measured one from the Crystallography Open Database"}, "values": {"has_imaginary_modes": false, "highest_frequency_cm-1": 994, "optical_frequencies_at_gamma_cm-1": [38, 50, 50, 60, 60, 73, 75, 76, 80, 86, 89, 100, 100, 101, 105, 106, 129, 156, 158, 161, 163, 168, 184, 184, 190, 195, 200, 203, 204, 207, 212, 221, 227, 227, 230, 237, 240, 242, 245, 250, 250, 257, 261, 263, 263, 268, 273, 283, 293, 724, 725, 786, 833, 955, 956, 960, 962], "highest_longitudinal_frequency_at_gamma_cm-1": 994, "frequencies_at_zone_boundary_cm-1": {"q = (0, 1/2, 0)": [29, 29, 37, 37, 52, 52, 69, 69, 77, 77, 84, 84, 84, 84, 91, 91, 105, 105, 115, 115, 156, 156, 180, 180, 187, 187, 189, 189, 196, 196, 202, 202, 212, 212, 219, 219, 239, 239, 241, 241, 251, 251, 252, 252, 258, 258, 271, 271, 276, 276, 297, 297, 724, 724, 802, 802, 956, 956, 961, 961], "q = (0, 1/2, 1/2)": [32, 32, 39, 39, 56, 56, 70, 70, 77, 77, 84, 84, 86, 86, 91, 91, 101, 101, 112, 112, 153, 153, 183, 183, 185, 185, 190, 190, 199, 199, 205, 205, 211, 211, 220, 220, 230, 230, 241, 241, 252, 252, 254, 254, 255, 255, 273, 273, 276, 276, 286, 286, 724, 724, 808, 808, 959, 959, 961, 961], "q = (1/2, 0, 1/2)": [33, 33, 34, 34, 61, 61, 69, 69, 75, 75, 79, 79, 81, 81, 99, 99, 100, 100, 120, 120, 163, 163, 171, 171, 173, 173, 181, 181, 191, 191, 209, 209, 215, 215, 216, 216, 227, 227, 244, 244, 248, 248, 251, 251, 260, 260, 261, 261, 268, 268, 274, 274, 761, 761, 801, 801, 963, 963, 963, 963], "q = (0, 0, 1/2)": [33, 33, 34, 34, 50, 50, 66, 66, 67, 67, 78, 78, 84, 84, 94, 94, 104, 104, 120, 120, 156, 156, 160, 160, 177, 177, 190, 190, 193, 193, 209, 209, 211, 211, 225, 225, 227, 227, 239, 239, 249, 249, 256, 256, 257, 257, 271, 271, 277, 277, 280, 280, 724, 724, 833, 833, 958, 958, 970, 970], "q = (1/2, 0, 0)": [34, 34, 49, 49, 49, 49, 65, 65, 75, 75, 81, 81, 84, 84, 96, 96, 100, 100, 119, 119, 163, 163, 175, 175, 175, 175, 181, 181, 191, 191, 209, 209, 213, 213, 215, 215, 223, 223, 246, 246, 249, 249, 254, 254, 260, 260, 263, 263, 268, 268, 272, 272, 761, 761, 797, 797, 960, 960, 972, 972], "q = (1/2, 1/2, 0)": [43, 43, 43, 43, 73, 73, 73, 73, 77, 77, 77, 77, 87, 87, 87, 87, 106, 106, 106, 106, 176, 176, 176, 176, 187, 187, 187, 187, 197, 197, 197, 197, 214, 214, 214, 214, 237, 237, 237, 237, 249, 249, 249, 249, 262, 262, 262, 262, 272, 272, 272, 272, 772, 772, 772, 772, 964, 964, 964, 964], "q = (1/2, 1/2, 1/2)": [45, 45, 45, 45, 69, 69, 69, 69, 79, 79, 79, 79, 87, 87, 87, 87, 107, 107, 107, 107, 175, 175, 175, 175, 184, 184, 184, 184, 196, 196, 196, 196, 220, 220, 220, 220, 235, 235, 235, 235, 249, 249, 249, 249, 263, 263, 263, 263, 271, 271, 271, 271, 773, 773, 773, 773, 962, 962, 962, 962]}, "dispersion_cm-1": {"(ζ, 0, 0)": {"ζ = 0": [0, 0, 0, 38, 50, 50, 60, 60, 73, 75, 76, 80, 86, 95, 100, 100, 103, 105, 106, 129, 156, 158, 161, 163, 168, 184, 184, 190, 195, 200, 204, 207, 207, 212, 221, 227, 227, 230, 237, 240, 242, 245, 250, 257, 261, 261, 263, 263, 268, 273, 285, 293, 724, 768, 786, 833, 955, 956, 960, 994], "ζ = 1/4*": [20, 27, 30, 44, 53, 54, 56, 60, 72, 78, 79, 82, 84, 92, 97, 99, 100, 103, 108, 127, 159, 161, 166, 167, 167, 180, 188, 188, 191, 194, 207, 208, 208, 213, 219, 222, 223, 228, 239, 244, 246, 246, 256, 257, 259, 260, 262, 264, 267, 271, 277, 286, 737, 776, 778, 822, 958, 960, 961, 987], "ζ = 1/2": [34, 34, 49, 49, 49, 49, 65, 65, 75, 75, 81, 81, 84, 84, 96, 96, 100, 100, 119, 119, 163, 163, 175, 175, 175, 175, 181, 181, 191, 191, 209, 209, 213, 213, 215, 215, 223, 223, 246, 246, 249, 249, 254, 254, 260, 260, 263, 263, 268, 268, 272, 272, 761, 761, 797, 797, 960, 960, 972, 972]}, "(0, ζ, 0)": {"ζ = 0": [0, 0, 0, 38, 50, 50, 60, 60, 73, 75, 76, 80, 86, 89, 100, 100, 101, 105, 106, 129, 156, 158, 161, 163, 176, 184, 190, 195, 200, 203, 204, 207, 212, 221, 227, 227, 230, 237, 240, 242, 245, 250, 250, 257, 261, 263, 263, 263, 273, 283, 293, 298, 724, 725, 786, 833, 955, 956, 960, 962], "ζ = 1/4*": [14, 19, 39, 41, 49, 53, 62, 67, 69, 70, 79, 79, 86, 88, 98, 102, 102, 105, 105, 125, 155, 160, 169, 169, 180, 185, 193, 197, 198, 198, 202, 206, 211, 212, 223, 225, 237, 238, 240, 242, 247, 251, 251, 257, 257, 261, 265, 269, 274, 281, 294, 298, 724, 725, 789, 822, 955, 956, 961, 962], "ζ = 1/2": [29, 29, 37, 37, 52, 52, 69, 69, 77, 77, 84, 84, 84, 84, 91, 91, 105, 105, 115, 115, 156, 156, 180, 180, 187, 187, 189, 189, 196, 196, 202, 202, 212, 212, 219, 219, 239, 239, 241, 241, 251, 251, 252, 252, 258, 258, 271, 271, 276, 276, 297, 297, 724, 724, 802, 802, 956, 956, 961, 961]}, "(0, 0, ζ)": {"ζ = 0": [0, 0, 0, 38, 50, 50, 60, 60, 73, 76, 80, 82, 86, 89, 100, 100, 101, 105, 106, 129, 156, 158, 161, 163, 168, 184, 184, 190, 195, 200, 203, 207, 212, 219, 221, 227, 227, 230, 237, 240, 245, 250, 250, 257, 261, 263, 263, 267, 268, 277, 283, 293, 724, 725, 833, 834, 955, 960, 962, 978], "ζ = 1/4*": [18, 19, 26, 42, 46, 52, 60, 62, 73, 74, 77, 83, 83, 86, 98, 98, 102, 105, 110, 127, 156, 159, 159, 162, 171, 182, 186, 190, 192, 197, 207, 207, 212, 218, 221, 223, 228, 228, 238, 245, 245, 249, 252, 257, 259, 261, 266, 270, 271, 276, 281, 289, 724, 725, 833, 834, 956, 960, 965, 976], "ζ = 1/2": [33, 33, 34, 34, 50, 50, 66, 66, 67, 67, 78, 78, 84, 84, 94, 94, 104, 104, 120, 120, 156, 156, 160, 160, 177, 177, 190, 190, 193, 193, 209, 209, 211, 211, 225, 225, 227, 227, 239, 239, 249, 249, 256, 256, 257, 257, 271, 271, 277, 277, 280, 280, 724, 724, 833, 833, 958, 958, 970, 970]}}, "density_of_states": {"bin_width_cm-1": 50, "percent_of_modes": [7, 20, 6, 17, 20, 17, 0, 0, 0, 0, 0, 0, 0, 0, 2, 3, 2, 0, 0, 7]}, "mean_frequency_cm-1": 260, "mean_frequency_by_element_cm-1": {"U": 132, "O": 413, "Cl": 172}, "debye_temperature_of_the_mean_frequency_K": 499, "widest_gap_cm-1": 426, "branch_groups": [{"branches": 20, "range_cm-1": [0, 129], "kinetic_energy_percent": {"U": 48, "Cl": 42, "O": 10}}, {"branches": 32, "range_cm-1": [153, 298], "kinetic_energy_percent": {"Cl": 49, "O": 45}}, {"branches": 4, "range_cm-1": [724, 834], "kinetic_energy_percent": {"O": 96}}, {"branches": 4, "range_cm-1": [955, 994], "kinetic_energy_percent": {"O": 91}}], "zero_point_energy_meV_per_atom": 48.4, "vibrational_free_energy_meV_per_atom": {"50 K": 48, "100 K": 44, "200 K": 26, "298 K": -2, "600 K": -125, "1000 K": -346}, "vibrational_entropy_J_per_K_mol_atoms": {"50 K": 4.3, "100 K": 11.2, "200 K": 22.7, "298 K": 30.8, "600 K": 46.6, "1000 K": 58.9}, "isochoric_heat_capacity_J_per_K_mol_atoms": {"50 K": 6.8, "100 K": 13.5, "200 K": 19.1, "298 K": 21.2, "600 K": 23.6, "1000 K": 24.4}, "isochoric_specific_heat_at_298_K_J_per_g_K": 0.311, "mean_on_site_force_constant_N_per_m": {"U": 670, "O": 253, "Cl": 74}, "rms_displacement_along_one_axis_at_298_K_Å": {"U": 0.098, "O": 0.138, "Cl": 0.143}, "rms_displacement_along_one_axis_at_0_K_Å": {"U": 0.032, "O": 0.069, "Cl": 0.062}, "rms_displacement_by_axis_at_298_K_Å": {"U": {"a": 0.109, "b": 0.086, "c": 0.097}, "O": {"a": 0.139, "b": 0.139, "c": 0.135}, "Cl": {"a": 0.167, "b": 0.1, "c": 0.152}}}, "measured": ["The measured heat capacity is 21.58 J/(K·mol of atoms), at 298.15 K, from a thermochemical table (quoted by the CRC Handbook of Chemistry and Physics, 2000).", "The measured standard entropy is 30.1 J/(K·mol of atoms), at 298.15 K, from a thermochemical table (quoted by the CRC Handbook of Chemistry and Physics, 2000).", "A measured heat capacity is at constant pressure, and so tends to lie above one at constant volume. It also includes any share of the spins and of the conduction electrons.", "A measured entropy includes any share of the spins and of the conduction electrons, and what expansion adds, which a value at a fixed volume leaves out.", "Measured: heat capacity 107.9 J/(mol K), or 21.58 J/(K·mol of atoms) (298.15 K).", "Measured: heat capacity 107.86 J/(mol K) (single crystal, 298.15 K, low-temperature calorimetry).", "Measured: heat capacity 21.58 J/(K·mol of atoms) (298.15 K).", "Measured: standard entropy 150 J/(mol K) (298.15 K, evaluated compilation).", "Measured: standard entropy 150.54 J/(mol K) (single crystal, 298.15 K, low-temperature calorimetry)."], "ground_state": {"method": "r²SCAN", "program": "dft", "energy_above_hull_meV_per_atom": 0, "magnetic_order": "none"}, "notes_on_the_results": {"notes": ["The zone's boundary is listed only where a wave doubles the cell. The softest mode there has 71% of its kinetic energy on U, 19% on Cl and 10% on O, and moves the atoms mostly along a. O moves furthest."]}, "run_times": {"this_property": ["r²SCAN single point (20 atoms, 64 k-points): 39 s on 4 vCPUs (AMD EPYC).", "r²SCAN single point, 78 runs: from 13 s (20 atoms, 64 k-points) to 46 s (40 atoms, 32 k-points) on 16 vCPUs (AMD EPYC), summing to 39 min.", "r²SCAN DFPT permittivity and Born charges with their ground state (20 atoms, 54 k-points, 96-point k-mesh for the field's response in a reduced basis): 7.9 min on 16 vCPUs (AMD EPYC).", "phonopy, phonon spectrum and thermal properties from given force constants (20 atoms): 4 s on 4 vCPUs (AMD EPYC).", "phonopy, phonon density of states from given force constants (20 atoms): 2 s on 4 vCPUs (AMD EPYC).", "phonopy, phonon dispersion from given force constants (20 atoms): 2 s on 4 vCPUs (AMD EPYC).", "Together these used 13 vCPU-hours."]}}